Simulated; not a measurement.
{"formula": "Sr3O(CO4)", "space_group": "I4/mcm", "property": "point defect", "of": {"defect": "Sr vacancy", "site": ["Sr", "8h", 0.1814, 0.6814, 0]}, "method": {"name": "HSE06 supercell at one k-point, with the atoms held where r²SCAN left them after a search in PBEsol, and corrected for its size", "program": "VASP 6.6.1, with our DFT code for the band gap and the permittivities, and pydefect 0.10.1 for the correction", "known_error": "This sort of defect wasn't checked systematically, but donors' levels deeper than 0.1 eV were 0.3 eV from measured ones on average, and anion vacancies' 0.5 eV; it binds localised holes less deeply than our study in r²SCAN, by up to 2 eV in the widest gaps."}, "notes": ["VASP then ran HSE06 on six of the defect's structures and on the perfect cell, with the atoms held. Those are the states that were stable in r²SCAN or might become so, and the hybrid hasn't tested any other charge. The valence-band top is the perfect cell's highest level, moved by r²SCAN's step from its k-point to the true top, and the gap of 6.6 eV is HSE06's by our DFT code.", "At a charge of 0 or above, the vacancy's holes can bond the anions around it in many ways. So further starting structures brought those anions together, or moved one towards the empty site. The most promising new structures, if any, were also relaxed in r²SCAN, and count where it finds them clearly lower. A still lower one isn't ruled out.", "Only the nearest neighbours are listed, so longer bonds may be left out.", "The remaining notes are on the crystal's structure and ground state.", "The gap in r²SCAN is typically 20 to 30% too narrow, by our tests."], "caution": "Some of these results are doubtful; see the notes after them.", "structure": {"cell": {"a": 6.816, "c": 10.023}, "sites": [["Sr", "4a", 0, 0, 0.25], ["Sr", "8h", 0.1814, 0.6814, 0], ["C", "4b", 0, 0.5, 0.25], ["O", "4c", 0, 0, 0], ["O", "16l", 0.1182, 0.6182, 0.3328]], "relaxed_in": "r²SCAN", "starting_structure": "a guess, made by putting other elements into a known structure and scaling its cell"}, "values": {"host_band_gap_eV": 6.58, "stable_charges": [2, 0, -2], "further_charges_may_be_stable": true, "transition_levels": [{"charges": "+2/0", "above_valence_band_eV": 0.85, "below_conduction_band_eV": 5.73}, {"charges": "0/-2", "above_valence_band_eV": 1.11, "below_conduction_band_eV": 5.48}]}, "ground_state": {"method": "r²SCAN", "program": "our DFT code", "energy_above_hull_meV_per_atom": 71, "magnetic_order": "none"}, "notes_on_the_results": {"notes": ["Charges from +2 to −2 were calculated, in a supercell of 72 atoms whose images lie 9.6 Å apart. There, at one mean-value k-point, away from Γ, VASP relaxed 35 defect structures with PBEsol, and then, with r²SCAN, the best at each charge that the defect held. A relaxation stops, often at its first step in the second functional, once it is predicted to gain under 4 meV more in the first or 8 meV in the second, and that gain is counted. One that runs out of steps may have up to 50 meV left. The size correction (after Kumagai and Oba) uses a static permittivity of 13.6 to 17.1 by axis. Of two sites it is on the one that is lowest at a charge of −2, by 0.00 eV in PBEsol. Its other charges were started only there, and on another site its levels may differ.", "As the Fermi level rises through the gap, the defect's charge goes from +2 to 0, then −2. (+2/0) lies 0.85 eV above the valence-band top and 5.73 eV below the conduction-band bottom. It takes more than one electron at once, but there the charge +1 lies 0.06 eV higher, so near that a negative U isn't shown. (0/−2) lies 1.11 eV above the valence-band top and 5.48 eV below the conduction-band bottom. It takes more than one electron at once (negative U), and there the charge −1 lies 0.41 eV higher.", "Counting from the valence-band top, the study from r²SCAN's energies, in the same gap, has (+2/+1) at 0.79 eV; (+1/−1) unsettled at 0.82 eV; (−1/−2) at 1.26 eV. That study's energy at a charge of −1 isn't plain r²SCAN's, whose self-interaction tends to spread a carrier. The trapped hole's energy is taken from its orbital, as calculated in the same structure without that carrier.", "At a charge of −2, its 8 nearest O (at first 2.50 to 2.68 Å away) move about 0.1 Å outwards. At a charge of 0, one O atom nearby moves 1.6 Å, and then has 1 O at 1.51 Å. At a charge of +2, one O atom nearby moves 2.0 Å towards the site, and then has 2 O at 1.44 to 1.50 Å.", "At a charge of +1, HSE06 leaves a force of 1.8 eV/Å, net of any in the perfect cell, on an atom of a localised state that misses being stable by 0.06 eV, so that state might gain up to some tenths of an eV by relaxing. With self-interaction taken out, the study in r²SCAN traps a hole 1.26 eV from the valence-band top, at a charge of −1. Methods can differ by half an eV or more on such a carrier, even on one structure.", "HSE06 often makes so wide a gap too narrow, by a few tenths of an eV or, in the widest, by over 2 eV, so levels may lie further from one edge or both than is given, and one just inside the true gap may be missed."]}, "run_times": {"this_property": ["Our DFT code, r²SCAN single point (18 atoms, 75 k-points): 6 s on 4 vCPUs (Intel Xeon).", "Our DFT code, HSE06 single point with band energies (18 atoms, 3×3×3 k-mesh, bands at 2 k-points): 27 s on 16 vCPUs (AMD EPYC).", "Our DFT code, r²SCAN single point with band energies (18 atoms, 75 k-points, bands at 4 k-points): 13 s on 4 vCPUs (Intel Xeon).", "Our DFT code, r²SCAN DFPT Γ-point phonons, permittivity and Born charges with their ground state (18 atoms, 75 k-points, further k-points of its own for the field's response): 41 s on 16 vCPUs (Intel Xeon).", "pydefect, finite-size charge corrections, 41 runs: 2 to 5 s each on 4 vCPUs, summing to 1.7 min.", "Its runs, timed or not, include those on the perfect crystal, and the semilocal search for the defect's structures."]}}